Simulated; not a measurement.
{"material": "amorphous SiO₂/largely crystalline HfO₂ with an oxide layer of 50% Pr and 50% Zr", "family": "dipole layers between amorphous silica and largely crystalline hafnia", "design": {"dopant": "Zr", "codopant": "Pr", "share": 50}, "added_cations_1e14_per_cm2": {"Pr": 3.63, "Zr": 3.63}, "method": "Learned potentials made this structure. NEP89 quenched the two films, and PET-MAD relaxed them, and then, with every mass set to 25 u, melted the middle of the stack at 5000 K, held it at 3200 K for 4.5 ps, cooled it to 1400 K in 9 ps and then to 100 K, and relaxed it. r²SCAN in our DFT code at 500 eV (PAW, Γ point, dipole correction) then relaxed it for up to 12 steps, towards 0.12 eV/Å. Atoms tagged 0 stayed where the potentials put them, and those tagged 2 moved as one body. The undoped stacks' and crystalline oxides' values were calculated beforehand in our DFT code, with the same PAW files. A threshold shift is the vacuum step of a blank, which is the same stack with a layer of HfO₂, less this stack's. The learned potential is poor for open 4f shells, so it melted La in place of Pr, and only the DFT relaxation tells the two apart. There Pr is trivalent, with its 4f electrons held in the core, so their levels are left out of the gap.", "check_against_measurements": "This method missed its check: for six elements, differences between mean shifts were 0.32 V off, where 0.25 was allowed and predicting no change gives 0.44. That supports a large change's direction, and not its size. The other quantities are unchecked. No measured shift was compared for Pr. No measured shift was compared for Zr.", "limits": "There is no silicon channel, gate metal or fixed charge, and the layer was put at the interface by hand. The potentials have no explicit long-range electrostatics. PET-MAD's energies favour large dipoles more than r²SCAN's do, so it probably exaggerates differences between layers. The slab's free faces can set its gap. The melt's height is fixed by an assumed volume for each oxide, which the added thickness mostly repeats.", "note": "This is one small glass. Its step scatters from glass to glass by 0.6 to 1.2 V, depending on the layer, so only the mean of many is a prediction. A state's shares are as our DFT code divides it among the atoms, and another division would give other shares.", "caution": "Some of these results are doubtful; see the notes after them.", "zero_of_the_shifts": "The blank only adds HfO₂ to HfO₂, which should shift nothing, yet its vacuum step lies 0.26 ± 0.05 V from that of the stack with no layer, for an unknown cause. So the zero of these shifts is unsure by about that much, and those from the blank were mostly more negative than the measured ones.", "threshold_shift_of_all_cells_V": {"mean": -0.477, "standard_error": 0.066, "cells": 127, "mean_from_the_stack_with_no_layer": -0.214}, "r2SCAN": {"vacuum_step_hafnia_less_silica_eV": -1.052, "slab_gap_eV": 3.379, "highest_filled_state_shares": {"O": 0.94, "Si": 0.02, "Hf": 0.0, "Pr": 0.03, "Zr": 0.0}, "lowest_empty_state_shares": {"O": 0.45, "Si": 0.0, "Hf": 0.16, "Pr": 0.01, "Zr": 0.38}, "threshold_shift_V": -0.497, "largest_force_left_eV_per_angstrom": 0.076, "dopants": {"Pr": {"effective_coordination_number": 4.88, "oxygen_bond_angstrom": 2.377, "share_of_its_oxygens_on_Si": 0.44, "share_of_its_oxygens_on_Hf": 0.56}, "Zr": {"effective_coordination_number": 5.34, "oxygen_bond_angstrom": 2.082, "share_of_its_oxygens_on_Si": 0.22, "share_of_its_oxygens_on_Hf": 0.61}}, "Si_O_Si_bridges": 42, "oxygens_on_one_Si": 12, "O_O_bonds": 0}, "structure_from_the_learned_potentials": {"cell_angstrom": [10.5, 10.5, 29.0], "elements": "O O Si O O O O O O O Si O O O Si Si O O Si Si O O Si Si O O Si O Si Si O Si Si Si Si Si O Si Si O Si O Si O O O O O Si O O O O O O Si O O O O O O O Si O O Si O O O O O Hf O O Hf O O O O O Hf Hf Hf O Hf O O O O Hf O O O Hf O O Hf Hf O O O O O O O Hf O O O Hf Hf Hf O O O O O O O O Hf O O O Hf Hf Hf O Hf O Hf O O Hf O O O O Hf Hf Hf O O Pr O O O O Pr O Zr O O Pr Zr O O O O O Zr O Zr O Pr", "tags": "0101110100101101000010010111110001110000000001010000111101111101111110002112122122111122222122111122112112122111211221212211211212222112112212211111111111111111111111", "positions_angstrom": [[8.918, 8.432, 8.2], [3.466, 10.39, 12.272], [9.775, 1.052, 6.967], [7.923, 10.22, 9.909], [9.81, 8.51, 10.634], [5.618, 0.567, 10.863], [4.837, 8.443, 7.798], [0.882, 5.254, 11.621], [6.283, 1.078, 8.414], [0.777, 1.049, 6.379], [9.966, 5.09, 12.347], [5.702, 6.305, 5.37], [0.735, 0.187, 10.804], [5.079, 6.622, 9.824], [7.134, 6.383, 6.242], [3.834, 0.589, 13.731], [3.78, 4.45, 5.115], [2.109, 9.531, 5.254], [1.842, 8.138, 6.096], [5.511, 2.351, 7.768], [5.5, 4.826, 17.847], [2.535, 3.349, 7.069], [4.111, 5.93, 5.766], [8.801, 3.378, 10.226], [6.579, 3.515, 7.546], [1.12, 8.678, 12.559], [0.47, 1.385, 9.775], [2.955, 3.472, 12.105], [0.06, 9.49, 11.689], [8.498, 8.716, 9.729], [4.159, 5.885, 7.39], [8.142, 3.76, 7.268], [2.794, 3.078, 8.638], [8.995, 0.287, 13.999], [2.422, 4.737, 11.26], [8.759, 3.444, 14.334], [8.94, 2.442, 6.667], [2.239, 0.499, 5.952], [9.228, 8.556, 6.61], [8.087, 7.658, 5.84], [5.133, 6.892, 8.233], [8.111, 5.044, 6.243], [3.501, 2.99, 5.804], [4.367, 2.756, 8.837], [4.866, 2.257, 6.294], [10.209, 2.621, 10.492], [2.849, 6.98, 5.447], [9.322, 6.37, 13.119], [3.508, 9.333, 8.128], [3.264, 0.193, 7.234], [6.653, 6.576, 7.784], [2.259, 8.384, 7.665], [7.334, 7.763, 10.336], [3.33, 5.987, 11.816], [10.142, 4.001, 13.581], [4.426, 10.004, 11.035], [0.204, 7.961, 6.152], [2.462, 4.349, 9.641], [7.557, 2.322, 10.424], [8.296, 0.417, 17.601], [5.022, 8.563, 11.544], [7.818, 10.035, 14.813], [8.663, 4.085, 8.779], [6.884, 0.928, 9.917], [3.566, 9.746, 9.688], [8.808, 4.562, 11.318], [5.95, 7.309, 11.019], [1.873, 1.848, 9.141], [10.231, 10.338, 15.019], [9.102, 10.183, 6.358], [2.8, 1.732, 5.022], [9.939, 0.973, 8.586], [10.306, 7.93, 23.552], [7.623, 5.897, 18.489], [4.986, 10.485, 20.281], [6.805, 2.682, 23.554], [7.993, 8.516, 18.053], [1.558, 3.975, 23.926], [3.306, 1.207, 22.164], [2.992, 1.021, 17.322], [10.304, 9.182, 21.968], [3.306, 2.681, 23.552], [3.248, 4.534, 19.515], [0.199, 3.385, 19.976], [0.254, 9.827, 17.54], [6.855, 10.036, 19.077], [8.556, 1.536, 23.978], [3.306, 6.458, 22.166], [6.807, 6.457, 22.166], [8.554, 9.225, 23.926], [8.556, 5.345, 22.453], [8.45, 10.294, 20.299], [10.306, 6.459, 22.162], [1.554, 1.534, 23.976], [5.583, 2.689, 17.243], [4.502, 2.771, 19.151], [4.991, 5.344, 20.37], [10.337, 10.258, 19.556], [3.306, 7.931, 23.553], [5.055, 1.535, 23.978], [6.014, 6.002, 15.384], [3.061, 6.93, 19.085], [10.305, 1.208, 22.166], [4.728, 7.709, 16.785], [1.4, 5.143, 20.302], [5.056, 6.785, 23.978], [8.856, 2.484, 17.405], [6.805, 9.18, 21.97], [10.305, 3.932, 21.972], [7.235, 2.854, 18.743], [3.327, 1.093, 19.341], [1.376, 0.609, 16.063], [6.807, 7.93, 23.553], [3.273, 9.439, 18.69], [4.52, 3.565, 15.702], [5.051, 3.976, 23.927], [8.552, 3.977, 23.928], [10.071, 4.189, 18.272], [6.806, 1.208, 22.166], [5.562, 0.456, 17.657], [8.558, 6.784, 23.978], [5.056, 0.094, 22.453], [8.636, 4.844, 20.454], [2.065, 2.76, 19.654], [3.305, 3.931, 21.968], [4.107, 8.291, 20.07], [6.757, 4.508, 19.695], [1.554, 0.095, 22.451], [9.057, 3.974, 15.842], [5.055, 5.345, 22.454], [5.055, 9.225, 23.926], [8.554, 0.096, 22.453], [6.805, 3.93, 21.97], [2.8, 5.883, 14.911], [8.879, 9.405, 16.407], [1.554, 9.226, 23.924], [8.08, 7.501, 15.716], [2.708, 4.719, 17.585], [3.306, 9.18, 21.969], [10.306, 2.681, 23.554], [1.733, 8.095, 17.894], [1.555, 5.345, 22.454], [1.554, 6.785, 23.978], [8.756, 1.877, 13.956], [9.731, 6.492, 19.244], [0.583, 8.33, 19.506], [4.422, 9.824, 14.629], [6.237, 6.513, 12.41], [0.498, 6.735, 17.202], [2.954, 7.704, 13.261], [0.279, 2.168, 16.516], [7.498, 6.322, 13.999], [5.847, 8.229, 19.146], [2.32, 9.101, 16.179], [0.819, 4.629, 16.113], [4.246, 9.672, 16.629], [4.937, 1.709, 13.539], [7.473, 4.276, 13.778], [9.937, 1.74, 19.174], [7.179, 2.415, 16.24], [2.462, 1.048, 14.466], [6.686, 7.026, 17.213], [1.616, 0.281, 20.319], [4.158, 5.458, 16.311], [9.352, 10.197, 12.555], [4.811, 3.857, 13.279]]}, "structure_after_r2SCAN": {"cell_angstrom": [10.5, 10.5, 29.0], "elements": "O O Si O O O O O O O Si O O O Si Si O O Si Si O O Si Si O O Si O Si Si O Si Si Si Si Si O Si Si O Si O Si O O O O O Si O O O O O O Si O O O O O O O Si O O Si O O O O O Hf O O Hf O O O O O Hf Hf Hf O Hf O O O O Hf O O O Hf O O Hf Hf O O O O O O O Hf O O O Hf Hf Hf O O O O O O O O Hf O O O Hf Hf Hf O Hf O Hf O O Hf O O O O Hf Hf Hf O O Pr O O O O Pr O Zr O O Pr Zr O O O O O Zr O Zr O Pr", "tags": "0101110100101101000010010111110001110000000001010000111101111101111110002112122122111122222122111122112112122111211221212211211212222112112212211111111111111111111111", "positions_angstrom": [[8.918, 8.432, 8.2], [3.361, 10.388, 12.164], [9.775, 1.052, 6.967], [7.925, 10.199, 9.882], [9.797, 8.426, 10.594], [5.619, 0.524, 10.856], [4.837, 8.443, 7.798], [0.841, 5.217, 11.652], [6.283, 1.078, 8.414], [0.777, 1.049, 6.379], [9.912, 5.019, 12.342], [5.702, 6.305, 5.37], [0.715, 0.138, 10.766], [5.038, 6.608, 9.814], [7.134, 6.383, 6.242], [3.694, 0.528, 13.64], [3.78, 4.45, 5.115], [2.109, 9.531, 5.254], [1.842, 8.138, 6.096], [5.511, 2.351, 7.768], [5.198, 4.576, 17.751], [2.535, 3.349, 7.069], [4.111, 5.93, 5.766], [8.797, 3.352, 10.211], [6.579, 3.515, 7.546], [1.035, 8.654, 12.566], [0.475, 1.371, 9.774], [2.852, 3.38, 12.064], [0.02, 9.442, 11.634], [8.475, 8.687, 9.722], [4.159, 5.885, 7.39], [8.142, 3.76, 7.268], [2.794, 3.078, 8.638], [8.817, 0.152, 13.848], [2.374, 4.687, 11.266], [8.573, 3.302, 14.18], [8.94, 2.442, 6.667], [2.239, 0.499, 5.952], [9.228, 8.556, 6.61], [8.087, 7.658, 5.84], [5.133, 6.892, 8.233], [8.111, 5.044, 6.243], [3.501, 2.99, 5.804], [4.367, 2.756, 8.837], [4.866, 2.257, 6.294], [10.21, 2.609, 10.491], [2.849, 6.98, 5.447], [9.265, 6.243, 13.196], [3.508, 9.333, 8.128], [3.264, 0.193, 7.234], [6.653, 6.576, 7.784], [2.259, 8.384, 7.665], [7.281, 7.765, 10.319], [3.308, 5.9, 11.857], [10.017, 3.832, 13.5], [4.404, 9.984, 11.019], [0.204, 7.961, 6.152], [2.435, 4.351, 9.63], [7.561, 2.291, 10.413], [8.073, 0.232, 17.402], [4.979, 8.544, 11.549], [7.651, 9.846, 14.618], [8.663, 4.085, 8.779], [6.882, 0.9, 9.912], [3.558, 9.738, 9.671], [8.769, 4.556, 11.276], [5.9, 7.3, 11.007], [1.878, 1.841, 9.141], [10.04, 10.201, 14.871], [9.102, 10.183, 6.358], [2.8, 1.732, 5.022], [9.939, 0.973, 8.586], [10.065, 7.672, 23.342], [7.367, 5.67, 18.288], [4.762, 10.225, 20.08], [6.565, 2.424, 23.344], [7.827, 8.339, 17.925], [1.318, 3.717, 23.716], [3.065, 0.949, 21.954], [2.782, 0.816, 17.168], [10.063, 8.923, 21.758], [3.065, 2.422, 23.342], [3.026, 4.254, 19.315], [-0.043, 3.164, 19.771], [0.065, 9.652, 17.35], [6.639, 9.848, 18.878], [8.315, 1.278, 23.768], [3.065, 6.2, 21.956], [6.566, 6.199, 21.956], [8.314, 8.967, 23.716], [8.315, 5.086, 22.243], [8.205, 10.122, 20.112], [10.066, 6.201, 21.952], [1.314, 1.276, 23.766], [5.341, 2.493, 17.054], [4.278, 2.508, 19.0], [4.745, 5.133, 20.183], [10.091, 10.029, 19.368], [3.065, 7.673, 23.343], [4.815, 1.276, 23.768], [5.848, 5.788, 15.285], [2.864, 6.699, 18.774], [10.064, 0.95, 21.956], [4.51, 7.533, 16.546], [1.161, 4.918, 20.083], [4.816, 6.526, 23.768], [8.628, 2.314, 17.206], [6.564, 8.922, 21.76], [10.064, 3.674, 21.762], [7.0, 2.639, 18.547], [3.085, 0.854, 19.185], [1.174, 0.467, 15.892], [6.566, 7.672, 23.343], [3.028, 9.204, 18.504], [4.295, 3.461, 15.56], [4.811, 3.717, 23.717], [8.312, 3.719, 23.718], [9.856, 3.988, 18.068], [6.565, 0.95, 21.956], [5.352, 0.249, 17.462], [8.317, 6.526, 23.768], [4.815, -0.164, 22.243], [8.416, 4.589, 20.242], [1.826, 2.51, 19.487], [3.065, 3.673, 21.758], [3.88, 8.025, 19.841], [6.517, 4.275, 19.514], [1.314, -0.163, 22.241], [8.808, 3.853, 15.692], [4.815, 5.087, 22.244], [4.814, 8.967, 23.716], [8.314, -0.162, 22.243], [6.565, 3.672, 21.76], [2.568, 5.8, 14.861], [8.699, 9.235, 16.237], [1.313, 8.967, 23.714], [7.893, 7.354, 15.614], [2.452, 4.418, 17.402], [3.065, 8.921, 21.759], [10.065, 2.423, 23.344], [1.471, 7.902, 17.658], [1.314, 5.087, 22.244], [1.314, 6.526, 23.768], [8.555, 1.739, 13.829], [9.517, 6.225, 18.992], [0.322, 8.098, 19.27], [4.221, 9.686, 14.483], [6.181, 6.453, 12.357], [0.258, 6.526, 16.97], [2.852, 7.647, 13.293], [0.064, 2.026, 16.298], [7.378, 6.176, 13.953], [5.608, 8.024, 18.885], [2.099, 8.918, 15.953], [0.617, 4.431, 15.906], [4.018, 9.489, 16.47], [4.835, 1.611, 13.538], [7.312, 4.133, 13.585], [9.725, 1.519, 18.953], [6.939, 2.254, 16.055], [2.298, 0.955, 14.35], [6.478, 6.891, 17.083], [1.366, 0.025, 20.119], [3.912, 5.329, 16.252], [9.248, 10.143, 12.403], [4.728, 3.793, 13.253]]}, "notes_on_the_results": {"known_limit": "Where our DFT code holds a lanthanide's 4f shell in the core, it uses pslibrary's PAW files with an added f projector. That projector was set by agreement with VASP, so a repeat in VASP isn't wholly independent. "}, "run_times": ["melt and quench of 2 cells with the learned potential PET-MAD, 64 runs (166 atoms): 2,256 to 5,454 s each on 4 vCPUs (AMD EPYC, Intel Xeon).", "r²SCAN relaxation in our DFT code, 128 runs (166 atoms): 138 to 1,035 s each on 16 vCPUs (AMD EPYC, Intel Xeon).", "HSE06 single point in our DFT code, 4 runs (166 atoms): 427 to 1,024 s each on 16 vCPUs (AMD EPYC, Intel Xeon)."]}